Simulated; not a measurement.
{"material": "amorphous SiO₂/largely crystalline HfO₂ with an oxide layer of Sm, at 3.6×10¹⁴ cations/cm²", "family": "thinner and thicker dipole layers between amorphous silica and largely crystalline hafnia", "design": {"dopant": "Sm", "codopant": null, "share": 50, "cations": 4}, "added_cations_1e14_per_cm2": {"Sm": 3.63}, "method": "Learned potentials made this structure. NEP89 quenched the two films, and PET-MAD relaxed them, and then, with every mass set to 25 u, melted the middle of the stack at 5000 K, held it at 3200 K for 4.5 ps, cooled it to 1400 K in 9 ps and then to 100 K, and relaxed it. r²SCAN in our DFT code at 500 eV (PAW, Γ point, dipole correction) then relaxed it for up to 12 steps, towards 0.12 eV/Å. Atoms tagged 0 stayed where the potentials put them, and those tagged 2 moved as one body. The undoped stacks' and crystalline oxides' values were calculated beforehand in our DFT code, with the same PAW files. A threshold shift is the vacuum step of a blank, which is the same stack with a layer of HfO₂, less this stack's. The learned potential is poor for open 4f shells, so it melted Y in place of Sm, and only the DFT relaxation tells the two apart. There Sm is trivalent, with its 4f electrons held in the core, so their levels are left out of the gap. The blank's layer has as many cations as this one. What HSE06 adds to the blank is taken from a blank with eight. No cell was tested for whether bonds still join the silica to the hafnia.", "check_against_measurements": "At this dose the method failed its check. With La, Al and Y, mean shifts from the blank were 0.165 V off, where predicting no shift gives 0.166, though the three came out in the measured order. From the stack with no layer, which wasn't the check's zero, they were 0.05 V off. The measured values were interpolated or scaled from other doses, and the other elements and quantities are unchecked at this one. No measured shift was compared for Sm.", "limits": "There is no silicon channel, gate metal or fixed charge, and the layer was put at the interface by hand. The potentials have no explicit long-range electrostatics. PET-MAD's energies favour large dipoles more than r²SCAN's do, so it probably exaggerates differences between layers. The slab's free faces can set its gap. The melt's height is fixed by an assumed volume for each oxide, which the added thickness mostly repeats.", "note": "This is one small glass. Its step scatters from glass to glass by 0.6 to 1.2 V, depending on the layer, so only the mean of many is a prediction. A state's shares are as our DFT code divides it among the atoms, and another division would give other shares.", "caution": "Some of these results are doubtful; see the notes after them.", "zero_of_the_shifts": "The blank only adds HfO₂ to HfO₂, which should shift nothing, yet its vacuum step lies 0.21 ± 0.05 V from that of the stack with no layer, for an unknown cause. So the zero of these shifts is unsure by about that much, and those from the blank were mostly more negative than the measured ones.", "threshold_shift_of_all_cells_V": {"mean": -0.344, "standard_error": 0.074, "cells": 128, "mean_from_the_stack_with_no_layer": -0.13}, "r2SCAN": {"vacuum_step_hafnia_less_silica_eV": -1.356, "slab_gap_eV": 4.069, "highest_filled_state_shares": {"O": 0.93, "Si": 0.0, "Hf": 0.05, "Sm": 0.02}, "lowest_empty_state_shares": {"O": 0.39, "Si": 0.0, "Hf": 0.61, "Sm": 0.0}, "threshold_shift_V": 0.549, "largest_force_left_eV_per_angstrom": 0.084, "dopants": {"Sm": {"effective_coordination_number": 5.84, "oxygen_bond_angstrom": 2.318, "share_of_its_oxygens_on_Si": 0.3, "share_of_its_oxygens_on_Hf": 0.95}}, "Si_O_Si_bridges": 44, "oxygens_on_one_Si": 8, "O_O_bonds": 0}, "HSE06_on_that_structure": {"vacuum_step_hafnia_less_silica_eV": -1.462, "slab_gap_eV": 5.125}, "structure_from_the_learned_potentials": {"cell_angstrom": [10.5, 10.5, 28.0], "elements": "O Si Si O O Si Si O O Si O O Si O O O O O Si O O O O O O O O O Si O O Si O O O Si Si O O O Si O O O Si O O Si O O Si Si Si O Si O O O O Si O O Si Si Si O Si Si O O O O Hf Hf O Hf Hf O O O Hf Hf O O O O O O O O O O Hf O O O Hf Hf Hf O O O O O O Hf O Hf O O O O O O O O O Hf Hf Hf O O O Hf O O O Hf O O Hf Hf Hf O O Hf O O Hf O O Hf O Hf Sm O Sm O O O O Sm O Sm", "tags": "1000101111101001001100001010101011101111000010000101110001101010001001101211121122121222121222211212211122211212112222212111111212112122221111221111111111", "positions_angstrom": [[10.395, 0.296, 9.839], [2.773, 7.508, 6.127], [5.548, 6.995, 6.931], [3.584, 1.217, 7.872], [2.376, 0.837, 10.017], [3.217, 6.475, 8.637], [10.496, 4.304, 10.344], [1.226, 1.39, 12.12], [4.727, 10.438, 10.006], [4.889, 9.625, 11.429], [8.309, 2.468, 9.244], [2.497, 7.604, 7.726], [2.163, 0.206, 12.878], [8.548, 8.969, 5.969], [0.393, 4.509, 6.705], [0.169, 7.228, 12.752], [6.854, 7.806, 7.443], [10.115, 5.268, 9.068], [3.83, 1.178, 9.445], [4.834, 7.988, 11.353], [9.142, 8.653, 8.539], [6.147, 5.694, 6.169], [2.276, 0.732, 5.739], [8.913, 0.657, 7.506], [0.577, 2.833, 9.887], [10.33, 0.14, 5.362], [6.021, 3.826, 15.404], [8.212, 4.478, 7.413], [6.177, 2.385, 15.989], [4.796, 1.503, 5.589], [9.12, 3.967, 11.182], [2.027, 4.667, 6.659], [2.905, 6.83, 10.149], [9.048, 9.365, 11.802], [4.298, 2.663, 9.9], [0.05, 9.358, 8.959], [5.348, 3.888, 9.71], [4.877, 1.845, 16.981], [6.398, 9.97, 11.97], [1.131, 9.428, 12.759], [6.69, 4.342, 6.87], [7.545, 0.778, 5.245], [4.416, 7.71, 5.974], [2.776, 3.269, 6.249], [7.844, 10.415, 11.337], [5.593, 3.934, 8.012], [2.401, 5.958, 5.691], [9.656, 5.201, 7.521], [9.346, 6.672, 6.91], [8.175, 1.492, 11.725], [8.824, 0.057, 5.974], [0.943, 1.38, 10.453], [0.022, 8.554, 11.821], [0.527, 8.433, 10.254], [1.202, 10.078, 6.067], [2.55, 5.073, 8.147], [4.798, 6.534, 8.291], [1.073, 4.958, 11.291], [4.896, 5.265, 10.459], [6.364, 1.635, 6.002], [6.562, 3.465, 10.711], [6.475, 1.238, 7.585], [8.039, 2.844, 10.807], [3.366, 1.736, 6.356], [7.773, 1.135, 8.568], [0.888, 9.844, 7.657], [4.091, 6.515, 11.207], [8.456, 7.984, 7.235], [6.737, 3.186, 5.757], [3.507, 5.982, 12.584], [7.552, 0.015, 9.724], [1.851, 8.677, 5.473], [6.161, 5.746, 16.825], [4.491, 2.262, 22.329], [6.247, 9.682, 18.946], [8.106, 3.528, 18.584], [2.689, 6.147, 17.464], [2.74, 1.114, 22.753], [9.748, 2.249, 18.338], [7.298, 2.046, 17.246], [2.738, 10.179, 21.225], [6.243, 10.178, 21.224], [2.534, 2.167, 18.589], [4.49, 3.515, 20.747], [0.761, 10.149, 16.935], [6.243, 8.805, 22.694], [9.741, 8.804, 22.705], [8.002, 8.767, 20.742], [3.643, 10.228, 12.36], [2.738, 6.366, 22.754], [8.122, 9.874, 16.983], [4.491, 0.79, 20.938], [9.738, 4.924, 21.23], [7.99, 6.043, 20.934], [6.242, 1.113, 22.752], [2.732, 10.012, 19.004], [8.221, 8.663, 18.657], [4.49, 7.512, 22.326], [0.822, 2.523, 14.524], [0.982, 8.766, 20.742], [7.993, 3.517, 20.745], [9.766, 9.988, 19.104], [5.69, 6.456, 15.162], [6.288, 4.447, 18.951], [0.99, 0.794, 20.937], [2.737, 4.926, 21.232], [4.489, 6.04, 20.939], [0.984, 3.452, 18.45], [0.896, 5.124, 17.212], [6.242, 3.554, 22.7], [4.446, 9.644, 16.912], [7.992, 0.793, 20.934], [2.437, 3.706, 13.902], [2.609, 7.428, 19.12], [0.989, 3.515, 20.75], [2.736, 8.806, 22.694], [6.24, 6.365, 22.752], [7.992, 2.26, 22.327], [6.24, 4.927, 21.229], [9.547, 6.091, 17.172], [4.491, 8.765, 20.742], [9.945, 7.496, 18.589], [2.206, 6.319, 14.862], [4.261, 8.595, 18.69], [9.797, 7.206, 15.652], [9.729, 1.325, 15.05], [9.691, 4.706, 19.105], [7.992, 7.512, 22.325], [2.181, 0.69, 14.424], [9.736, 3.552, 22.703], [6.193, 0.026, 16.919], [9.652, 0.818, 16.891], [0.987, 7.514, 22.326], [2.631, 4.76, 19.08], [9.737, 6.361, 22.754], [9.741, 10.174, 21.227], [9.74, 1.109, 22.755], [0.988, 6.041, 20.938], [1.055, 8.791, 18.581], [10.405, 4.18, 14.024], [4.066, 4.775, 16.78], [1.278, 5.33, 13.225], [2.74, 3.555, 22.705], [0.989, 2.26, 22.332], [4.168, 5.06, 14.482], [1.161, 2.462, 16.493], [4.31, 3.406, 18.551], [1.888, 7.941, 16.891], [8.1, 4.68, 16.938], [7.56, 7.085, 17.646], [6.346, 1.005, 15.167], [0.976, 8.145, 14.908], [4.771, 6.918, 17.839], [2.718, 0.782, 16.917]]}, "structure_after_r2SCAN": {"cell_angstrom": [10.5, 10.5, 28.0], "elements": "O Si Si O O Si Si O O Si O O Si O O O O O Si O O O O O O O O O Si O O Si O O O Si Si O O O Si O O O Si O O Si O O Si Si Si O Si O O O O Si O O Si Si Si O Si Si O O O O Hf Hf O Hf Hf O O O Hf Hf O O O O O O O O O O Hf O O O Hf Hf Hf O O O O O O Hf O Hf O O O O O O O O O Hf Hf Hf O O O Hf O O O Hf O O Hf Hf Hf O O Hf O O Hf O O Hf O Hf Sm O Sm O O O O Sm O Sm", "tags": "1000101111101001001100001010101011101111000010000101110001101010001001101211121122121222121222211212211122211212112222212111111212112122221111221111111111", "positions_angstrom": [[10.397, 0.309, 9.815], [2.773, 7.508, 6.127], [5.548, 6.995, 6.931], [3.584, 1.217, 7.872], [2.376, 0.866, 10.019], [3.217, 6.475, 8.637], [10.496, 4.318, 10.338], [1.169, 1.473, 12.057], [4.733, 10.461, 9.98], [4.876, 9.662, 11.406], [8.273, 2.48, 9.24], [2.497, 7.604, 7.726], [2.135, 0.275, 12.757], [8.548, 8.969, 5.969], [0.393, 4.509, 6.705], [0.117, 7.299, 12.701], [6.854, 7.806, 7.443], [10.115, 5.268, 9.068], [3.831, 1.199, 9.439], [4.796, 8.032, 11.321], [9.142, 8.653, 8.539], [6.147, 5.694, 6.169], [2.276, 0.732, 5.739], [8.913, 0.657, 7.506], [0.58, 2.871, 9.816], [10.33, 0.14, 5.362], [6.006, 3.83, 15.222], [8.212, 4.478, 7.413], [6.202, 2.377, 15.756], [4.796, 1.503, 5.589], [9.132, 3.95, 11.176], [2.027, 4.667, 6.659], [2.854, 6.892, 10.114], [9.026, 9.406, 11.764], [4.307, 2.674, 9.914], [0.05, 9.358, 8.959], [5.321, 3.928, 9.707], [4.893, 1.813, 16.739], [6.375, 9.986, 11.967], [1.132, 9.497, 12.575], [6.69, 4.342, 6.87], [7.545, 0.778, 5.245], [4.416, 7.71, 5.974], [2.776, 3.269, 6.249], [7.81, 10.444, 11.333], [5.593, 3.934, 8.012], [2.401, 5.958, 5.691], [9.656, 5.201, 7.521], [9.346, 6.672, 6.91], [8.114, 1.525, 11.714], [8.824, 0.057, 5.974], [0.928, 1.421, 10.388], [-0.013, 8.594, 11.75], [0.521, 8.418, 10.212], [1.202, 10.078, 6.067], [2.55, 5.073, 8.147], [4.798, 6.534, 8.291], [1.036, 4.987, 11.31], [4.79, 5.279, 10.486], [6.364, 1.635, 6.002], [6.558, 3.567, 10.706], [6.475, 1.238, 7.585], [8.008, 2.876, 10.795], [3.366, 1.736, 6.356], [7.773, 1.135, 8.568], [0.888, 9.844, 7.657], [4.007, 6.587, 11.192], [8.456, 7.984, 7.235], [6.737, 3.186, 5.757], [3.32, 6.154, 12.549], [7.546, 0.02, 9.719], [1.851, 8.677, 5.473], [6.087, 5.843, 16.644], [4.342, 2.399, 22.072], [6.119, 9.798, 18.664], [8.01, 3.622, 18.348], [2.577, 6.225, 17.108], [2.591, 1.25, 22.496], [9.634, 2.348, 18.198], [7.335, 2.096, 16.98], [2.589, 10.316, 20.969], [6.094, 10.315, 20.967], [2.363, 2.238, 18.32], [4.342, 3.652, 20.49], [0.538, 10.13, 16.659], [6.094, 8.942, 22.437], [9.592, 8.941, 22.448], [7.853, 8.904, 20.486], [3.64, 10.309, 12.32], [2.59, 6.503, 22.498], [8.05, 9.928, 16.726], [4.342, 0.927, 20.681], [9.589, 5.061, 20.973], [7.841, 6.18, 20.678], [6.093, 1.25, 22.495], [2.58, 10.112, 18.785], [8.102, 8.782, 18.412], [4.341, 7.649, 22.069], [0.616, 2.584, 14.319], [0.834, 8.903, 20.486], [7.844, 3.654, 20.488], [9.632, 10.107, 18.861], [5.634, 6.527, 14.965], [6.206, 4.58, 18.703], [0.841, 0.931, 20.68], [2.588, 5.063, 20.976], [4.34, 6.177, 20.682], [0.86, 3.553, 18.237], [0.765, 5.213, 16.979], [6.093, 3.691, 22.443], [4.366, 9.636, 16.622], [7.844, 0.93, 20.677], [2.265, 3.743, 13.773], [2.409, 7.463, 18.905], [0.841, 3.652, 20.493], [2.588, 8.943, 22.437], [6.092, 6.502, 22.496], [7.844, 2.397, 22.071], [6.092, 5.064, 20.972], [9.431, 6.177, 16.967], [4.343, 8.902, 20.486], [9.827, 7.6, 18.354], [2.143, 6.366, 14.911], [4.045, 8.626, 18.408], [9.797, 7.319, 15.492], [9.577, 1.324, 14.782], [9.547, 4.844, 18.858], [7.843, 7.649, 22.068], [2.085, 0.698, 14.31], [9.587, 3.689, 22.447], [6.093, -0.014, 16.612], [9.516, 0.955, 16.675], [0.838, 7.65, 22.07], [2.505, 4.841, 18.803], [9.588, 6.498, 22.498], [9.592, 10.311, 20.971], [9.592, 1.246, 22.498], [0.839, 6.178, 20.682], [0.923, 8.862, 18.375], [10.251, 4.292, 13.98], [3.977, 4.839, 16.516], [1.161, 5.446, 13.247], [2.592, 3.692, 22.448], [0.841, 2.396, 22.075], [4.202, 4.968, 14.245], [0.878, 2.47, 16.287], [4.228, 3.44, 18.283], [2.155, 8.256, 16.73], [8.006, 4.764, 16.699], [7.465, 7.19, 17.402], [6.338, 1.032, 14.89], [0.962, 8.43, 14.826], [4.662, 6.939, 17.671], [2.598, 0.762, 16.663]]}, "notes_on_the_results": {"known_limit": "Where our DFT code holds a lanthanide's 4f shell in the core, it uses pslibrary's PAW files with an added f projector. That projector was set by agreement with VASP, so a repeat in VASP isn't wholly independent. "}, "run_times": ["melt and quench of 2 cells with the learned potential PET-MAD, 64 runs (154 atoms): 2,962 to 6,970 s each on 4 vCPUs (AMD EPYC).", "r²SCAN relaxation in our DFT code, 128 runs (154 atoms): 125 to 928 s each on 16 vCPUs (AMD EPYC, Intel Xeon).", "HSE06 single point in our DFT code, 4 runs (154 atoms): 391 to 704 s each on 16 vCPUs (AMD EPYC, Intel Xeon)."]}